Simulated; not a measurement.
{"formula": "Y4Au2In5", "space_group": "P2/m", "property": "Bader charges", "method": {"name": "r²SCAN, with Bader's analysis of the density", "program": "our DFT code", "known_error": "In our tests on over 100 crystals, our DFT code's and VASP's mean charges of an element differed by 0.01 e in the median, and by about 0.3 e at most, in perchlorates, where our DFT code's match a calculation with all the electrons."}, "notes": ["Sites are numbered by element in the order of the structure's list, and are given only where an element's atoms differ by 0.05 e or more.", "A Bader charge is not an oxidation state: in a salt it's usually smaller, and in an alloy it also counts how the atoms share the space.", "Our own script averages the atoms' charges, and gives any maximum of the density on a bond between two like atoms of a non-metal or metalloid to those atoms.", "Electrons between the atoms, as in an electride, count as an atom's unless the density has a maximum there.", "The values leave out spin–orbit coupling."], "structure": {"cell": {"a": 7.706, "b": 3.637, "c": 9.814, "beta": 94.78}, "sites": [["Y", "2m", 0.261, 0, 0.5607], ["Y", "2m", 0.3195, 0, 0.1317], ["Au", "2n", 0.4284, 0.5, 0.362], ["In", "1b", 0, 0.5, 0], ["In", "2n", 0.0447, 0.5, 0.3138], ["In", "2n", 0.3253, 0.5, 0.8492]], "relaxed_in": "r²SCAN", "starting_structure": "a calculated one from the Alexandria database"}, "values": {"mean_charges_e": {"Y": 1.63, "Au": -1.53, "In": -0.69}, "charges_of_unlike_sites_e": {"Y1": 1.66, "Y2": 1.59, "In1": -0.72, "In2": -0.69, "In3": -0.67}, "mean_basin_volumes_Å3": {"Y": 16.8, "Au": 27.5, "In": 30.4}}, "ground_state": {"method": "r²SCAN", "program": "our DFT code", "energy_above_hull_meV_per_atom": 60, "magnetic_order": "none"}, "run_times": {"this_property": ["Our DFT code, r²SCAN single point with Bader charges (11 atoms, 320 k-points): 17 s on 16 vCPUs (AMD EPYC)."]}}